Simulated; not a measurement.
{"formula": "K3Mn2F7", "space_group": "I4/mmm", "property": "infrared spectrum", "method": {"name": "r²SCAN+U (U = 1.7 eV on Mn), from the harmonic vibrations at Γ and the Born charges, with those charges from Berry phases, and with the electronic permittivity in HSE06", "program": "dft", "known_error": "In our tests of r²SCAN on 200 measured infrared and Raman lines of 41 crystals, half of the frequencies were within 1.6% and nine in ten within 7%, soft ones worst, but no intensity was compared with a measurement; none of those tests was on a magnet."}, "notes": ["In our tests HSE06's electronic permittivity was 5% below the measured one in MnO, and 7 to 25% below PBEsol+U's in four oxides.", "By symmetry, the optical modes are 4A1g + B1g + 5Eg, seen in Raman spectra alone; 5A2u + 6Eu, seen in infrared spectra alone; and B2u, seen in neither.", "Only a few kinds of bond are examined in naming a mode's motion, so it may also stretch others.", "The magnetic order has less symmetry than the atoms, and the modes are averaged over its domains, so any splitting that it causes is left out.", "The lines are at their harmonic, transverse frequencies. Stability away from Γ wasn't calculated. Intensities are areas, averaged over directions and for a mole of the formula as it's written. A relative one has the largest as 100, and is null where symmetry forbids the line. Brackets give the direction of the field that is absorbed. Only the main shares of the kinetic energy are given.", "The remaining notes are on the crystal's structure and ground state.", "In our tests on five chlorides and bromides, the gap in r²SCAN with a U was up to 1.5 eV too narrow. We have tested no fluoride, whose gap may be several eV too narrow.", "r²SCAN+U can choose the wrong magnetic order, or give one to a crystal that really has none."], "values": {"infrared_active_lines": 11, "strongest_line_cm-1": 425, "its_intensity_km_per_mol": 769, "total_intensity_km_per_mol": 2437, "highest_polar_longitudinal_frequency_cm-1": 496, "lines": [{"frequency_cm-1": 58, "symmetry": "Eg", "relative_intensity": null, "raman_active": true, "kinetic_energy": "K 38%, F 33%, Mn 29%"}, {"frequency_cm-1": 78, "symmetry": "Eu (⊥ c)", "relative_intensity": 10, "raman_active": false, "kinetic_energy": "K 79%, F 21%"}, {"frequency_cm-1": 88, "symmetry": "Eu (⊥ c)", "relative_intensity": 43, "raman_active": false, "kinetic_energy": "K 62%, F 37%"}, {"frequency_cm-1": 92, "symmetry": "Eg", "relative_intensity": null, "raman_active": true, "kinetic_energy": "F 54%, K 37%"}, {"frequency_cm-1": 116, "symmetry": "Eu (⊥ c)", "relative_intensity": 7, "raman_active": false, "kinetic_energy": "F 68%, K 24%"}, {"frequency_cm-1": 127, "symmetry": "Eg", "relative_intensity": null, "raman_active": true, "kinetic_energy": "F 74%, K 23%"}, {"frequency_cm-1": 128, "symmetry": "A2u (∥ c)", "relative_intensity": 13, "raman_active": false, "kinetic_energy": "K 80%"}, {"frequency_cm-1": 133, "symmetry": "Eu (⊥ c)", "relative_intensity": 3, "raman_active": false, "kinetic_energy": "F 99%"}, {"frequency_cm-1": 135, "symmetry": "B2u", "relative_intensity": null, "raman_active": false, "kinetic_energy": "F 100%"}, {"frequency_cm-1": 140, "symmetry": "B1g", "relative_intensity": null, "raman_active": true, "kinetic_energy": "F 100%"}, {"frequency_cm-1": 143, "symmetry": "A1g", "relative_intensity": null, "raman_active": true, "kinetic_energy": "F 50%, Mn 28%, K 22%"}, {"frequency_cm-1": 152, "symmetry": "A2u (∥ c)", "relative_intensity": 12, "raman_active": false, "kinetic_energy": "K 77%, F 21%"}, {"frequency_cm-1": 173, "symmetry": "Eg", "relative_intensity": null, "raman_active": true, "kinetic_energy": "F 55%, Mn 43%"}, {"frequency_cm-1": 173, "symmetry": "A1g", "relative_intensity": null, "raman_active": true, "kinetic_energy": "K 72%, Mn 22%"}, {"frequency_cm-1": 182, "symmetry": "Eu (⊥ c)", "relative_intensity": 50, "raman_active": false, "kinetic_energy": "F 55%, Mn 43%"}, {"frequency_cm-1": 218, "symmetry": "A2u (∥ c)", "relative_intensity": 18, "raman_active": false, "kinetic_energy": "F 52%, Mn 43%"}, {"frequency_cm-1": 268, "symmetry": "A1g", "relative_intensity": null, "raman_active": true, "kinetic_energy": "F 73%, Mn 21%"}, {"frequency_cm-1": 363, "symmetry": "A2u (∥ c)", "relative_intensity": 51, "raman_active": false, "kinetic_energy": "F 84%", "motion": "stretches Mn–F"}, {"frequency_cm-1": 403, "symmetry": "A1g", "relative_intensity": null, "raman_active": true, "kinetic_energy": "F 71%, Mn 28%", "motion": "stretches Mn–F"}, {"frequency_cm-1": 424, "symmetry": "Eg", "relative_intensity": null, "raman_active": true, "kinetic_energy": "F 83%, Mn 17%", "motion": "stretches Mn–F"}, {"frequency_cm-1": 425, "symmetry": "Eu (⊥ c)", "relative_intensity": 100, "raman_active": false, "kinetic_energy": "F 84%, Mn 16%", "motion": "stretches Mn–F"}, {"frequency_cm-1": 431, "symmetry": "A2u (∥ c)", "relative_intensity": 9, "raman_active": false, "kinetic_energy": "F 92%", "motion": "stretches Mn–F"}]}, "structure": {"cell": {"a": 4.189, "c": 21.516}, "sites": [["K", "2a", 0, 0, 0], ["K", "4e", 0, 0, 0.1849], ["Mn", "4e", 0, 0, 0.4017], ["F", "2b", 0, 0, 0.5], ["F", "4e", 0, 0, 0.3046], ["F", "8g", 0, 0.5, 0.0962]], "relaxed_in": "r²SCAN+U (U = 1.7 eV on Mn)", "starting_structure": "a calculated one from the Materials Project"}, "ground_state": {"method": "r²SCAN+U", "program": "dft", "energy_above_hull_meV_per_atom": 0, "magnetic_order": "antiferromagnetic"}, "notes_on_the_results": {"notes": ["The Born charges, as means over directions and each element's atoms, are 1.17 for K, 2.27 for Mn and −1.15 for F. A line's dipole needn't follow from the mean Born charges, since their principal values run from −1.75 to −0.83 for F."]}, "run_times": {"this_property": ["r²SCAN+U finite-difference Γ-point phonons with their ground state (24 atoms, 32 k-points, spin-polarised): 2.3 min on 16 vCPUs (AMD EPYC).", "r²SCAN+U single point with Berry-phase polarisation, 17 runs (24 atoms, 4×4×4 k-mesh, spin-polarised): 11 to 38 s each on 16 vCPUs, summing to 7.4 min.", "HSE06 single point (24 atoms, 15 k-points, spin-polarised): 31 s on 16 vCPUs (AMD EPYC).", "HSE06 DFPT permittivity and Born charges with their ground state (24 atoms, 15 k-points, further k-points of its own for the field's response, spin-polarised): 3.3 min on 32 vCPUs (AMD EPYC).", "Together these used 4.5 vCPU-hours."]}}